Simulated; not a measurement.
{"fragment": "BN(C(CH3)(NCH3))(CH3)", "formula": "BC4H9N2", "face": "Ru(10-15)", "about": "Part of a network of reactions for the thermal atomic layer deposition of Ru on itself. The slab was cut from the crystal at rev-vdW-DF2's lattice (a = 2.711, c = 4.276 Å), and is 7.2 Å thick, with its lowest 50% of atoms held. It has narrow (0001) terraces, between steps of both close-packed sorts. In rev-vdW-DF2's tests of this slab with Cl, CO and an adatom, a finer k-mesh than the energies' moved an energy of adsorption by up to 0.01 eV (0.6%), a wider cell (where the site was the same) by 0.01 eV (0.6%), and more held layers by 0.13 eV (7.0%), where the percentages are of those energies' mean size.", "method": "Plane-wave PAW DFT. rev-vdW-DF2 made the structures and vibrations, from starts that learned potentials proposed, and r²SCAN+rVV10, optB88-vdW and RPBE are single points on those structures. optB88-vdW is close kin to rev-vdW-DF2, so their agreement shows little, and RPBE has no dispersion, so it binds large fragments too weakly. A star marks what is adsorbed. Each fragment is alone in its cell on a clean face, where a film that grows is crowded and rough. Energies are electronic, with no zero-point energy unless they say so. The slab is Ru80, with its lowest 40 atoms held, in a cell of 1.35 nm² by 25 Å, with a dipole correction. Its k-mesh is 2×2 shifted for structures and 3×3 for energies, which are extrapolated from a Gaussian smearing of 0.2 eV. Each energy had a search for lower electronic states. rev-vdW-DF2's also tested for a magnet, and the other methods have spin only where it found one. Free molecules and solids were relaxed in rev-vdW-DF2 too, in cells and meshes of their own, and each method has one cutoff for them and the slab. Atoms count as bonded within 1.22 times the sum of their covalent radii plus 0.1 Å, and hollows of different stacking aren't told apart. Wavenumbers are with the slab held still, so by the reduced mass the stretch of a bond to one of its atoms is too low, by up to about half where that atom is much the lighter.", "search": "The learned potential PET-MAD relaxed 112 starts, which were made by docking it at random sites. It then tried 96 changes to the lowest. Another learned potential relaxed 144 more starts. DFT relaxed 4 of the proposed structures.", "known_errors": ["Against 9 binding energies of H, O and small molecules on Ru, Rh and Ir, derived from measurements, the mean absolute error was 0.33 eV (29% of the mean size) in rev-vdW-DF2, 0.49 (43%) in r²SCAN+rVV10, 0.33 (29%) in optB88-vdW and 0.29 (25%) in RPBE. In rev-vdW-DF2, all of them were too strong. RPBE's error is mostly that of NH₃ and two alkanes, which it binds too weakly or not at all. In rev-vdW-DF2, 7 differences between them of over 0.2 eV (0.61 on average) were 25% off, and 100% had the right sign. So rev-vdW-DF2 missed our pass mark (0.2 eV and 25%, with differences under 50% off and 85% right in sign). Trends between faces are barely tested. No measured case had a halogen, a precursor or a large ligand, or was on Mo or a compound.", "A random 75 early fragments were searched again, about three times as hard and from another seed. In rev-vdW-DF2 that found a state over 0.1 eV lower (3% of a mean formation energy) in 6 of them, by at most 0.8 eV. The larger ones among them had had about 50 to 65 starts on PET-MAD, where later ones have 112."], "formation_energy_eV": {"reaction": "BH3(g) + 2 NH3(g) + 4 CH4(g) → BN(C(CH3)(NCH3))(CH3)* + 8 H2(g)", "rev-vdW-DF2": -0.03, "r²SCAN+rVV10": 0.3, "optB88-vdW": 0.06, "RPBE": 2.26, "range": "2.29 eV, 346% of their mean size (0.33 eV without RPBE)", "signs": "too near zero to tell"}, "in_rev-vdW-DF2": {"bonded": "B to 4 Ru; N to 1 Ru", "bonds_to_the_slab_Å": {"B1–Ru(s)": [2.22, 2.24, 2.26, 2.28], "N12–Ru(s)": [2.05]}, "own_bonds_Å": {"B1–N2": 1.5, "N2–C3": 1.47, "N2–C7": 1.35, "C7–C8": 1.5, "C7–N12": 1.33, "N12–C13": 1.47}, "bader_charge_e": -0.08, "bader_charges_e": {"B1": 0.56, "N2": -1.41, "C3": 0.32, "C7": 1.0, "C8": 0.02, "N12": -1.09, "C13": 0.32}, "work_function_eV": {"clean": 4.87, "with_it": 3.85}, "d_band_centre_of_the_bonded_atoms_when_clean_eV": -1.42, "largest_move_of_a_slab_atom_Å": 0.08, "wavenumbers_cm-1": "40 57 97 100 120 152 177 216 224 231 280 331 378 398 461 554 570 587 769 913 984 1004 1034 1072 1092 1116 1144 1193 1350 1362 1383 1409 1410 1429 1431 1439 1449 1454 1493 2899 2913 2942 2958 2983 3006 3021 3024 3061", "poses_and_their_eV_above_it_on_the_structures_mesh": [["B to 4 Ru; N to 1 Ru", 0.0], ["B to 3 Ru; N to 1 Ru; C to 1 Ru; N to 2 Ru", 0.19], ["B to 4 Ru; N to 2 Ru", 0.22]], "structure_Å": "B1 0.00 0.00 0.24; N2 -0.33 0.00 1.71; C3 -1.21 -1.00 2.32; H4 -1.31 -1.83 1.60; H5 -0.78 -1.39 3.25; H6 -2.21 -0.59 2.51; C7 0.28 0.93 2.49; C8 -0.12 1.08 3.93; H9 -1.16 0.78 4.08; H10 -0.01 2.12 4.25; H11 0.52 0.46 4.58; N12 1.22 1.69 1.94; C13 1.95 2.64 2.78; H14 2.83 2.99 2.23; H15 2.30 2.16 3.71; H16 1.33 3.51 3.04; Ru(s) -0.35 -1.38 -1.45; Ru(s) -0.64 1.33 -1.47; Ru(s) 1.92 -1.16 -0.15; Ru(s) 1.58 1.56 -0.08"}, "run_times": ["a search for a fragment's poses with the learned potential PET-MAD (96 atoms): 1,301 s on 16 vCPUs (Intel Xeon).", "relaxations with a learned potential, and not DFT (96 atoms): 34 s on one shared H100.", "rev-vdW-DF2 relaxation of a slab, 5 runs (80 to 96 atoms): 45 to 562 s each on 16 vCPUs (AMD EPYC, Intel Xeon).", "rev-vdW-DF2 single point on a slab, with a search for lower electronic states, 3 runs (80 to 96 atoms): 31 to 1,763 s each on 16 vCPUs (AMD EPYC, Intel Xeon).", "r²SCAN+rVV10 single point on a slab, with a search for lower electronic states, 2 runs (80 to 96 atoms): 170 to 317 s each on 16 vCPUs (AMD EPYC, Intel Xeon).", "optB88-vdW single point on a slab, with a search for lower electronic states, 2 runs (80 to 96 atoms): 45 to 78 s each on 16 vCPUs (AMD EPYC).", "RPBE single point on a slab, with a search for lower electronic states, 2 runs (80 to 96 atoms): 39 to 64 s each on 16 vCPUs (AMD EPYC).", "rev-vdW-DF2 force constants of an adsorbate by finite differences in the DFT code, 3 runs (96 atoms): 795 to 3,398 s each on 16 vCPUs (AMD EPYC, Intel Xeon)."]}